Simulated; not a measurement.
{"formula": "La2WN4", "space_group": "Fddd", "property": "electric field gradients and quadrupole couplings", "method": {"name": "r²SCAN", "program": "dft", "known_error": "In our tests on 74 crystals, 83 quadrupole couplings of various elements lay typically 10% from the measured ones, and within 25% four times in five, though small ones can be far off."}, "notes": ["The gradients are for atoms at rest. Vzz is the tensor's principal value of largest size. A coupling is the size of eQVzz/h, for the isotope's tabulated quadrupole moment Q (Stone, IAEA, INDC(NDS)-0833, 2021).", "Spin–orbit coupling is left out, which can move the gradients at and beside W. In our tests it moved some heavy elements' by next to nothing, and Bi's in Bi₂Se₃ by over half.", "We haven't compared a gradient at W with measurement, so the known error doesn't cover it.", "The remaining notes are on the crystal's structure and ground state.", "The gap in r²SCAN is typically 20 to 30% too narrow, by our tests."], "values": {"sites": {"La": {"Vzz_1e21_V_per_m2": -24.9, "asymmetry": 0.5, "isotope": "139La", "quadrupole_coupling_size_MHz": 124, "highest_NQR_line_MHz": 25.9}, "W": {"Vzz_1e21_V_per_m2": -26.7, "asymmetry": 0.78}, "N": {"Vzz_1e21_V_per_m2": -2.22, "asymmetry": 0.51, "Vzz_axis": "at 25° to its shortest bond (to W)", "isotope": "14N", "quadrupole_coupling_size_MHz": 1.1, "highest_NQR_line_MHz": 0.965}}}, "structure": {"origin_choice": 2, "cell": {"a": 6.758, "b": 10.691, "c": 13.222}, "sites": [["La", "16f", 0.125, 0.4369, 0.125], ["W", "8a", 0.125, 0.125, 0.125], ["N", "32h", 0.0324, 0.2631, 0.4477]], "relaxed_in": "r²SCAN", "starting_structure": "a guess, made by putting other elements into another crystal's structure, and relaxing or resizing it with learned potentials"}, "ground_state": {"method": "r²SCAN", "program": "dft", "energy_above_hull_meV_per_atom": 0, "magnetic_order": "none"}, "notes_on_the_results": {"notes": ["By Löwdin's projections, N's p orbital along the axis of Vzz holds 1.40 electrons, and the two across it 1.38 each on average. These counts move charge from anions to cations, so they compare only between sites with like neighbours, and to about 0.03 electron. In our tests an imbalance of under 0.2 electron followed the gradient poorly."]}, "run_times": {"this_property": ["r²SCAN single point with electric field gradients (14 atoms, 189 k-points): 11 s on 4 vCPUs (AMD EPYC).", "r²SCAN single point (14 atoms, 189 k-points): 17 s on 4 vCPUs (AMD EPYC).", "Together these used 1.9 vCPU-minutes."]}}